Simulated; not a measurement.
{"formula": "Hf3Zr4P8", "space_group": "C2/m", "property": "orbital make-up of the electronic states", "method": {"name": "r²SCAN, with Löwdin's projections of the states", "program": "our DFT code", "known_error": "In our tests on 61 crystals, our DFT code and VASP agreed within 0.05 eV on a centre and 1 point on a share nine times in ten, but another choice of orbitals often changes a share by 10 to 60% of itself, and typically moves a centre by 0.1 eV, or by 0.3 for an early metal's d and 0.7 for a metal's p."}, "notes": ["Our DFT code projects the states on free atoms' orbitals, made orthogonal by Löwdin's method, and our own script averages over energy, so counts and shares are approximate.", "A shell's centre is the mean energy of the middle 80% of its filled states, over all its element's atoms, and its marks are the means around their 10% and 90% points. Its count includes its share of the bonds, so a formally empty shell has one too.", "Energies are from the Fermi level, and states are counted down to −17 eV. A shell may have gaps between its marks, so its centre is a mean and needn't be a level. Weight in a distant band can pull a mark far out, and the centre too.", "Densities of states are of both spins, and are converged to about 5%, except beside narrow peaks and in dips. Those at the Fermi level are averaged over about 0.1 eV, so beside a steep edge they take in its tail.", "The rest of the states lies in shells that aren't named, such as most elements' outer s, or in no orbital, as between the atoms. Most metals' empty p shells aren't projected on, so their neighbours' counts and shares take in part of that weight.", "These states are calculated without spin–orbit coupling, which would split Hf 5d."], "structure": {"cell": {"a": 10.474, "b": 10.502, "c": 7.406, "beta": 134.97}, "sites": [["Hf", "2a", 0, 0, 0], ["Hf", "4f", 0.25, 0.25, 0.5], ["Zr", "2b", 0, 0.5, 0], ["Zr", "2c", 0, 0, 0.5], ["Zr", "4e", 0.25, 0.25, 0], ["P", "4g", 0, 0.2487, 0], ["P", "4h", 0, 0.2547, 0.5], ["P", "4i", 0.2533, 0, 0.0094], ["P", "4i", 0.2536, 0, 0.4972]], "relaxed_in": "r²SCAN", "starting_structure": "a calculated one from the Alexandria database"}, "values": {"filled_shells": {"Hf 5d": {"electrons_per_atom": 3.0, "centre_eV": null, "lower_mark_eV": null, "upper_mark_eV": -1.1}, "Zr 4d": {"electrons_per_atom": 3.0, "centre_eV": null, "lower_mark_eV": null, "upper_mark_eV": -0.9}, "P 3p": {"electrons_per_atom": 3.8, "centre_eV": -3.7, "lower_mark_eV": -5.5, "upper_mark_eV": -1.7}}, "states_at_the_fermi_level_per_eV_per_atom": 0.36, "mean_states_per_eV_per_atom_in_ranges_from_the_fermi_level": {"−1.5 to 0 eV": 0.28, "−0.3 to 0 eV": 0.26, "0 to 0.3 eV": 0.39, "0 to 1.5 eV": 0.5}, "shares_at_the_fermi_level_percent": {"Zr 4d": 48, "Hf 5d": 27, "P 3p": 18, "the rest": 7}, "states_at_the_fermi_level_per_eV_per_atom_of_its_element": {"Hf 5d": 0.49, "Zr 4d": 0.64, "P 3p": 0.12}}, "ground_state": {"method": "r²SCAN", "program": "our DFT code", "energy_above_hull_meV_per_atom": 49, "magnetic_order": "none"}, "notes_on_the_results": {"notes": ["Part of Hf 5d lies far down, among the s bands, which pull its lower mark down to −9.5 eV, and can pull its centre too, which comes out at −3.96 eV, so neither is given as a value.", "Part of Zr 4d lies far down, among the s bands, which pull its lower mark down to −8.7 eV, and can pull its centre too, which comes out at −3.59 eV, so neither is given as a value.", "Within 1.5 eV of the Fermi level the density of states, per eV and atom and averaged over about 0.1 eV, is highest (0.68) at the upper end of that range. Within 1.5 eV of the Fermi level it is lowest (0.18) at −0.90 eV."]}, "run_times": {"this_property": ["Our DFT code, r²SCAN single point with density of states (15 atoms, 7×7×7 k-mesh, 13×13×13 k-mesh for the density of states): 74 s on 16 vCPUs (AMD EPYC)."]}}